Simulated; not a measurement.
{"formula": "Li2GeF6", "space_group": "P321", "property": "lattice thermal conductivity", "of": {"temperature_K": 600}, "method": {"name": "the phonons' Boltzmann equation with three-phonon, four-phonon and isotope scattering, and wave-like tunnelling between branches, on forces from r²SCAN", "program": "The DFT code, phono3py 4.13 and FourPhonon 1.3, with our own scripts for the force constants", "known_error": "In our tests near 300 K, some in PBEsol, crystals that were too anharmonic for this method or had imaginary modes came out at 0.3 to 4 times the measured value."}, "notes": ["An element's sites are numbered in the order in which the structure lists them.", "Wavevectors q are in the reciprocal axes of the conventional cell.", "The remaining notes are on the crystal's structure and ground state.", "The gap of a halide in r²SCAN is typically 25 to 35% too narrow, by our tests."], "caution": "Some of these results are doubtful; see the notes after them.", "structure": {"cell": {"a": 8.371, "c": 4.566}, "sites": [["Li", "3e", 0.3664, 0, 0], ["Li", "3f", 0.7012, 0, 0.5], ["Ge", "1a", 0, 0, 0], ["Ge", "2d", "1/3", "2/3", 0.4908], ["F", "6g", 0.0968, 0.2053, 0.2216], ["F", "6g", 0.1288, 0.5788, 0.2676], ["F", "6g", 0.2235, 0.4611, 0.7132]], "relaxed_in": "r²SCAN", "starting_structure": "a measured one from the Crystallography Open Database"}, "values": {"conductivity_W_per_m_K": null}, "ground_state": {"method": "r²SCAN", "program": "dft", "energy_above_hull_meV_per_atom": 0, "magnetic_order": "none"}, "notes_on_the_results": {"notes": ["The conductivity isn't settled, since at 600 K the calculated widths of its phonons are on average 15.4% of their frequencies, counting none as over 100%, and we trust this perturbation theory only up to 8%. Without four-phonon scattering, whose calculated rates are unsure once they are so high, the mean width would be 7.6%. The fitted force constants give no imaginary phonon.", "The solution itself came to 1.45 W/(m K), as a mean over directions. That and the figures below may be far off, and count as no values. In our tests, crystals that were too anharmonic mostly came out at 0.4 to 0.9 times their measured conductivities, but CuI at 4 times. The force constants were fitted to the forces in 52 randomly displaced supercells, with Born charges found by perturbation theory with r²SCAN.", "By direction, the solution came to 1.49 W/(m K) in the plane of a and b, and 1.35 along c.", "The heat capacity is 3.79 MJ/(m³ K). In displacements as large as classical thermal motion's, the cubic forces are 24% of the harmonic ones. The strongest bonds set that figure, which says little of a loosely held atom. Over all the modes, most of which carry little heat, the phonons' widths are on average 15.4% of their frequencies, and would be 7.6% without four-phonon scattering. Four-phonon collisions make 20% of the scattering of those that carry the heat.", "Half of the heat is carried by phonons below 57 cm⁻¹, and nine tenths below 124, in a spectrum that reaches 681 and whose widest gap runs from 528 to 582. Half is carried by free paths of over 5.6 nm, in modes that hold 0.75% of the heat capacity. Half is carried by phonons that are faster than 2.6 km/s, and half by those that live longer than 1.8 ps. These medians follow whichever modes still carry the heat, so more scattering can raise them.", "By frequency, in steps of 50 cm⁻¹ from zero, the shares of the heat are 39, 46, 6, 1, 1, 1, 1 and 1%, with 4% above 400. By branch, counted from the lowest at each wavevector, the first 6 carry 21, 30, 23, 4, 3 and 5%, and the other 75 together 14%.", "These are the 8 modes with the largest shares of the heat on this mesh of 225 wavevectors, each with its number of equivalent wavevectors, its frequency, speed and lifetime, and their joint share: branch 3 at q = (1/5, 0, 0), ×6, 48 cm⁻¹, 5.0 km/s, 3.1 ps, 8.1%; branch 2 at q = (1/5, 0, 0), ×6, 27 cm⁻¹, 2.9 km/s, 5.0 ps, 4.7%; branch 3 at q = (0, 0, 1/9), ×2, 36 cm⁻¹, 4.3 km/s, 6.1 ps, 3.9%; branch 2 at q = (0, 1/5, 1/9), ×6, 35 cm⁻¹, 2.7 km/s, 5.5 ps, 3.7%; branch 1 at q = (0, 1/5, 1/9), ×6, 34 cm⁻¹, 2.8 km/s, 5.0 ps, 3.6%; branch 3 at q = (1/5, 0, 1/9), ×6, 57 cm⁻¹, 4.4 km/s, 1.8 ps, 3.1%; branch 3 at q = (0, 1/5, 1/9), ×6, 57 cm⁻¹, 4.4 km/s, 1.6 ps, 2.7%; branch 1 at q = (1/5, 1/5, 1/9), ×12, 49 cm⁻¹, 2.6 km/s, 2.5 ps, 2.5%. The modes nearest Γ also stand for the longer waves that the mesh misses, so their shares, and those of the lowest frequencies, depend on the mesh. The four-phonon rates are sampled at random, so the lifetime and share of a mode that is scattered mostly that way can be far off.", "It would be 14% higher without four-phonon scattering, the same with one isotope of each element, and the same by relaxation times. Tunnelling between modes gives 53% of it, or 0.76 W/(m K), which is left out of the shares of the heat above. Our own correction for the longest sound waves, which phono3py's mesh samples poorly, gives 7% of the conductivity. In grains of 100 nm, whose walls scatter every phonon, it is 1.39 W/(m K), or 96% as much. That includes 0.76 W/(m K) of tunnelling, which was calculated again with the walls' scattering added to the modes' widths. Of the heat in those grains, tunnelling aside, half is carried below 57 cm⁻¹ and nine tenths below 140, and the lowest three branches carry 72%. With tunnelling, the conductivity within such a grain is 1.44 W/(m K) along a, 1.44 along b and 1.30 along c. Tunnelling isn't calculated again for the mean values without four-phonon scattering and with one isotope of each element, but is held at 0.76 W/(m K).", "By the fitted force constants, the lowest optical mode at Γ is 81 cm⁻¹, moving the atoms mostly along c, with 52% of its kinetic energy on F (35% on F1) and 45% on Ge (28% on Ge1 and 17% on Ge2); and the lowest mode of the waves that double the cell, at M, is 56 cm⁻¹, moving the atoms mostly along c, with 57% of its kinetic energy on F (39% on F1) and 37% on Ge (28% on Ge1). A mode can be low because its atoms are heavy, so these shares needn't show which atom is held most loosely.", "At 600 K its phonons are strongly damped. Heat then also shifts their frequencies, which is left out, and can change the value by a third or more.", "A separate calculation of its harmonic spectrum, by frozen waves, found no imaginary mode at its own wavevectors."]}, "run_times": {"this_property": ["Drawing of randomly displaced supercells: 3 s on 4 vCPUs (AMD EPYC).", "r²SCAN single point, 56 runs: from 6 s (81 atoms, 4 k-points) to 24 s (135 atoms, 6 k-points) on 16 vCPUs (AMD EPYC), summing to 9.9 min.", "r²SCAN DFPT permittivity and Born charges with their ground state (27 atoms, 36 k-points, further k-points of its own for the field's response): 4 s on one H100 GPU.", "phono3py and FourPhonon, phonon Boltzmann transport with three-phonon scattering and randomly sampled four-phonon processes, after a fit of force constants to given forces (27 atoms, 225 three-phonon q-points): 5.5 min on 16 vCPUs (AMD EPYC).", "Together these used 4.1 vCPU-hours and 4 s of an H100."]}}